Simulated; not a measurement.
{"formula": "RbTl2Cu2F7", "space_group": "I4/mmm", "property": "relaxed structure and formation energy", "method": {"name": "r²SCAN+U (U = 3 eV on Cu)", "program": "our DFT code", "known_error": "On oxides, oxysalts and halides of mono- and divalent Cu in our tests, each left out of the fit of its elements' energies, it missed measured formation enthalpies by 0.02 eV per atom on average. Its competing phases and elements may have used any of our builds. Put on one zero, their energies agreed within 0.13 meV per atom in nine of ten, but about one magnetic run in fifty ended in another state."}, "notes": ["A learned potential took the relaxation's first steps, and DFT finished it. No distortion of lower symmetry was looked for, except any that an order of spins or orbitals brings, so the crystal may be unstable against one.", "The values with spin–orbit coupling rest on a further run, with no atom moved and the spins started along c. All the others leave it out. In our tests on six compounds, our DFT code and VASP differed by 0.01 eV per atom on average in the coupling's effect on the formation energy.", "The hull is built from a list of measured and predicted phases of these elements, in the same method. Most of those were relaxed by a learned potential and then loosely by DFT, which in a few left the potential's cell as it was.", "The energies of the metals with a U, and of O₂, F₂ and Cl₂, each have a shift that is fitted to measured formation enthalpies.", "A label such as F1 counts that element's sites, in the structure's order.", "The formation energy is relative to bcc Rb, hcp Tl, Cu's fitted energy and F₂'s fitted energy.", "Our list of phases has no other structure of this formula, so none was compared.", "Its gap is called direct or indirect in the zone of the magnetic cell, which is twice as large as the crystal's primitive cell and folds its bands.", "In our tests on five chlorides and bromides, the gap in r²SCAN with a U was up to 1.5 eV too narrow. We have tested no fluoride, whose gap may be several eV too narrow.", "r²SCAN+U can choose the wrong magnetic order, or give one to a crystal that really has none.", "Where Cu is beyond divalent, the gap and the moments can be false: r²SCAN with a U gave both to LaCuO₃, whose films are paramagnetic metals (Wang et al., arXiv:2504.07369, 2025)."], "caution": "Some of these results are doubtful; see the notes after them.", "values": {"formation_energy_eV_per_atom": -2.112, "energy_above_hull_meV_per_atom": 19, "band_gap_eV": 1.96, "gap_is_direct": true, "least_direct_gap_eV": 1.96, "density_g_per_cm3": 6.68, "volume_Å3_per_atom": 15.62, "magnetic_order": "antiferromagnetic", "kind_of_order_is_decided_in_this_method": true, "net_moment_μB_per_formula_unit": 0.0, "formation_energy_with_spin_orbit_eV_per_atom": -2.08, "band_gap_with_spin_orbit_eV": 1.95, "dimensions_of_bonding": 3, "is_polar": false, "nearest_neighbours_Å": {"Cu–F": 1.87, "Tl–F": 2.83, "Rb–F": 2.87}, "neighbours": {"Rb": "12 F (8 at 2.87 and 4 at 2.97 Å) [RbF₁₂ cuboctahedron]", "Tl": "9 F (4 at 2.83 and 5 at 2.97 Å)", "Cu": "6 F (1 at 1.87, 1 at 1.95 and 4 at 2.10 Å) [CuF₆ octahedron, uneven bonds]", "F1": "2 Cu at 1.95 Å (180° apart) and 4 Rb at 2.97 Å", "F2": "1 Cu at 1.87 Å and 5 Tl at 2.97 Å", "F3": "2 Cu at 2.10 Å (179° apart), 2 Tl at 2.83 Å and 2 Rb at 2.87 Å"}, "shortest_distances_of_other_pairs_Å": {"Tl–Cu": 3.53, "Rb–Cu": 3.55, "Rb–Tl": 3.87, "Cu–Cu": 3.9}, "lowest_mixture_of_other_formulas": [{"formula": "Tl2CuF4", "space_group": "Cmce", "share_of_atoms": 0.583, "formation_energy_eV_per_atom": -1.934, "structure_is_from": "our own calculations"}, {"formula": "RbCuF3", "space_group": "I4/mcm", "share_of_atoms": 0.417, "formation_energy_eV_per_atom": -2.406, "structure_is_from": "the Materials Project"}], "energy_above_that_mixture_meV_per_atom": 19}, "structure": {"cell": {"a": 4.194, "c": 21.32}, "sites": [["Rb", "2a", 0, 0, 0], ["Tl", "4e", 0, 0, 0.1815], ["Cu", "4e", 0, 0, 0.4085], ["F", "2b", 0, 0, 0.5], ["F", "4e", 0, 0, 0.3207], ["F", "8g", 0, 0.5, 0.092]], "relaxed_in": "r²SCAN+U (U = 3 eV on Cu)", "before_relaxation": {"source": "a calculated one from the Alexandria database", "space_group": "I4/mmm", "cell": {"a": 4.17, "c": 22.175}, "sites": [["Rb", "2a", 0, 0, 0], ["Tl", "4e", 0, 0, 0.1844], ["Cu", "4e", 0, 0, 0.4075], ["F", "2b", 0, 0, 0.5], ["F", "4e", 0, 0, 0.318], ["F", "8g", 0, 0.5, 0.093]]}}, "notes_on_the_results": {"notes": ["Through its 9 F, Tl shares faces with 4 Tl and 4 Cu, edges with 4 Tl, and corners with 4 Tl and 1 Cu. Through its 6 F, Cu shares faces with 4 Tl, and corners with 1 Tl and 5 Cu (Cu–F–Cu 179 to 180°). That count leaves out Rb.", "Occupations of the d shells' natural orbitals, out of 1 for each spin, with U = 3 eV on Cu: Cu, majority 1.00 × 3, 0.99 × 2 and minority 1.00 × 3, 0.99, 0.20.", "The electrons with a U may settle in several states, and this is the lowest that a search found in this cell."]}, "run_times": {"relaxation_and_ground_state": ["The learned potential PET-MAD, first guess at the structure, which DFT may not use (12 atoms): 16 s on 4 vCPUs (AMD EPYC).", "Our DFT code, r²SCAN+U single point, 12 runs: from 8 s (12 atoms, 64 k-points, light settings) to 32 s (24 atoms, 32 k-points, spin-polarised, light settings) on 4 vCPUs (Intel Xeon), summing to 4.3 min.", "Our DFT code, r²SCAN+U single point, 2 runs (24 atoms, 36 k-points, spin-polarised, light settings): 11 s each on 16 vCPUs (Intel Xeon).", "Our DFT code, r²SCAN+U search for the lowest filling of the orbitals, 2 runs (spin-polarised, light settings): 32 s (24 atoms, 15 k-points) and 45 s (12 atoms, 25 k-points) on 4 vCPUs (Intel Xeon).", "Our DFT code, r²SCAN+U relaxation, 4 runs (spin-polarised): from 9 s (12 atoms, 200 k-points, 2 steps) to 32 s (24 atoms, 100 k-points, 4 steps) on 16 vCPUs (Intel Xeon), summing to 71 s.", "Our DFT code, r²SCAN+U single point with band energies, 3 runs (24 atoms, spin-polarised): from 21 s (20 k-points, bands at 11 k-points) to 43 s (100 k-points, bands at 74 k-points) on 16 vCPUs (Intel Xeon), summing to 92 s.", "Our DFT code, r²SCAN+U+SOC single point with band energies (24 atoms, 20 k-points, bands at 11 k-points): 44 s on 16 vCPUs (Intel Xeon).", "Together these used 85 vCPU-minutes."]}}